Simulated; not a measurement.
{"formula": "Tl2Zn3TcF12", "space_group": "R-3m", "property": "magnetocrystalline anisotropy and orbital moments", "method": {"name": "r²SCAN with spin–orbit coupling, in the projected form, by second variation", "program": "dft", "known_error": "On insulators with first-row d³ or high-spin d⁵ ions in our tests, it missed the measured anisotropy by up to 0.35 meV per magnetic atom. On eight of those in the DFT code, second variation missed by up to 0.13 meV, which was half of that crystal's measured value, and gave the wrong sign for one with a tiny anisotropy. r²SCAN has no unique form for spins that can tilt. On 60 random magnets with small cells, in the DFT code but with older PAW data and coarser k-meshes, the spin–orbit part in its multicollinear form, which we trust less, differed from the projected form's by a median of 21%, and had the other sign for 6. In the projected form, second variation came within 10% of self-consistent runs for 56 of the 58 of those that had both."}, "notes": ["These values belong to the calculated collinear order, which may well not be the real one, and another order would have others.", "With so heavy an element, second variation can be a third off a self-consistent result.", "With 4d and 5d ions we have set three insulators against measurements, whose sizes are uncertain by a factor of two or three. For SrRu₂O₆ and NaOsO₃ r²SCAN gave the measured easy axis, but a smaller size, by up to about five times, or fifteen with canting left out. For (NH₄)₂ReF₆, with rubidium standing in for its ammonium, it gave about twice the size that a powder's susceptibility suggests, and the other sign.", "The anisotropy is for 0 K, and includes the dipolar energy. We haven't tested the orbital moments against measurements.", "An element's sites are numbered as they come in the structure.", "The remaining notes are on the crystal's structure and ground state.", "r²SCAN can choose the wrong magnetic order, or give one to a crystal that really has none."], "caution": "Some of these results are doubtful; see the notes after them.", "structure": {"cell": {"a": 7.241, "c": 19.036}, "sites": [["Tl", "6c", 0, 0, 0.4082], ["Zn", "9d", 0.5, 0, 0.5], ["Tc", "3a", 0, 0, 0], ["F", "18h", 0.1274, 0.8726, 0.9423], ["F", "18h", 0.1353, 0.8647, 0.1891]], "relaxed_in": "r²SCAN", "starting_structure": "a calculated one from the Alexandria database"}, "values": {"anisotropy_constant_MJ_per_m3": 0.036, "anisotropy_energy_meV_per_magnetic_atom": 0.064, "easy_axis": "c", "direction_is_clear_of_the_known_error": false, "spin_magnetisation_T": 0.12, "orbital_moments_μB": {"spins along c": {"Tc": -0.053, "F1": 0.003}, "spins along a": {"Tc": -0.052, "F1": 0.003}}}, "ground_state": {"method": "r²SCAN", "program": "dft", "energy_above_hull_meV_per_atom": 46, "magnetic_order": "ferromagnetic", "kind_of_order_is_decided_in_this_method": false}, "notes_on_the_results": {"notes": ["Spin–orbit coupling is added to the collinear state by second variation. In r²SCAN the spin moments within atomic spheres are Tc 1.74, F1 0.07 μB. Without spin–orbit coupling, and on a rough k-mesh, the gap is about 2.8 eV.", "The easy axis comes out as c. Spins at right angles to it, along a, cost 0.064 meV per magnetic atom more, so K = 0.0357 MJ/m³. In our tests on insulators semilocal functionals have missed by as much as this K, so which direction is easiest is in some doubt.", "In meV per magnetic atom, the energy along a less that along c is made of +0.065 from spin–orbit coupling in second variation and −0.001 from the dipolar fields between the atoms (without a sample's shape). Half the change in each element's spin–orbit energy is Tl +0.005, Zn −0.021, Tc +0.092, F −0.007. That splits what two elements cause together equally between them, and would add up to the first part if second order were exact.", "Orbital moments are means over a site's atoms, projected on orthogonalised (Löwdin) atomic orbitals, in second variation, and positive where parallel to the atom's spin.", "The anisotropy field 2|K|/M would be 0.74 T and the hardness 1.75, but no field, magnetic hardness or energy product is given as a value where μ₀M is under 0.2 T.", "The dipolar part is summed over the spin density of the run without spin–orbit coupling. It leaves out each atom's field on itself, taking an atom to be all the points that lie nearest to it. With touching spheres as the atoms, it would be +0.000 meV per magnetic atom, in place of −0.001.", "In its projected form, r²SCAN sees the spin density only along the direction that is being tested, so a tilt of the spins away from that direction has no exchange field.", "The finest k-mesh has 400 points, with a smearing of 0.05 eV. The directions are compared by their free energies at that smearing. The PAW data and the cutoff, of 627 eV, are the defaults of the DFT code.", "The remaining notes are on the crystal's structure and ground state.", "The magnetic order is undecided, since the lowest states are too close to rank with confidence. The spins lie 7.2 Å or more apart and hardly couple, so they would be paramagnetic at all but the lowest temperatures.", "Without a U, the gap in r²SCAN of a compound with moments on an open d shell can be several times too narrow."]}, "run_times": {"this_property": ["r²SCAN single point (18 atoms, 50 k-points, spin-polarised): 31 s on 4 vCPUs (Intel Xeon).", "NumPy and SciPy, dipolar sum over the spin density: 25 s on 4 vCPUs (Intel Xeon).", "r²SCAN single point with force-theorem magnetic anisotropy, continued from the converged state, 2 runs (18 atoms, 50 k-points, spin-polarised): 78 s and 4.7 min (400-point k-mesh for the non-self-consistent bands) on 4 vCPUs (Intel Xeon).", "Together these used 28 vCPU-minutes."]}}